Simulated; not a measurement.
{"case": "Be in place of Al or Ga at the interface of Al₀.₂₅Ga₀.₇₅N on GaN(0001)", "method": "The results below are calculated by density functional theory, and not measured. Each follows the name of its functional. The learned potential PET-MAD relaxed 102 starting structures. From its lowest and displacements of the best, r²SCAN in our DFT code (PAW, 500 eV, Gaussian smearing of 0.1 eV) relaxed 22 to 0.02 eV/Å on a shifted 4×4 k-mesh, and gave the listed sites' values on 10×10. The cell keeps the clean superlattice's size. HSE06, also in our DFT code, ran on the whole cell at r²SCAN's structures. Its value is its difference from r²SCAN on 4×4, added to r²SCAN's. Taking that on 3×3 instead moves the energies and shifts that are given by up to 0.01 eV. For 4 of HSE06's sites our DFT code warned that a state with a gap or unpaired electrons might lie lower, which wasn't pursued. Band edges are the bulk crystal's in the same functional, placed in the cell by the potential at its atoms. For the lower density, only each region's lowest site, and any undistorted rival of a distorted one, were relaxed again by r²SCAN in a wider cell, with spin where they had it and values on 5×5. The meshes leave a change of under about 0.03 eV between the densities unresolved. A site has spin only where a moment is given. Nothing has spin–orbit coupling.", "check_against_measurements": "Eight partition energies, of B, P and As between Si or Ge and SiGe and of Be and Zn at junctions on GaAs and InP, were compared with values worked out from measured concentrations, after scaling to the measured alloy where that differed. r²SCAN had the preferred side right in all eight and missed them by 0.05 eV (root mean square), and HSE06 by 0.07 eV, against 0.12 eV for guessing no preference. Arsenic was tested only against Ge, and the values on Si are means over two ordered alloys, of which that with 25% Ge gave P no preference. No measurement tested the segregation energies to the interface itself, the shifts, the offsets, any interstitial, any other dopant or host, or any other sort of junction.", "numerical_checks": "In 13 cases at such junctions, r²SCAN single points in VASP came within 0.02 eV of our DFT code's for one segregation energy each and any shift, and a finer k-mesh moved those by up to 0.02 eV. A longer search found no lower site for that energy. In eight more, with Li, Na, Cu, Br, Tl, Pb, Sc and Cd, r²SCAN in VASP came within 0.03 eV.", "limits": "This is one ordered interface at 0 K, with one dopant atom in each cell. It has no steps, dislocations, vacancies, clusters or second phases, which can dominate a real sample, and nothing tests whether so much of the dopant would dissolve.", "interface": "Calculated figures here are r²SCAN's, unless another method is named. The cell is a coherent (0001) superlattice of 23 Å of GaN and 23 Å of Al₀.₂₅Ga₀.₇₅N, in the wurtzite structure, at r²SCAN's lattice constant of GaN (a = 3.183 Å). The Al₀.₂₅Ga₀.₇₅N is stretched by 0.7% in the plane. The Al₀.₂₅Ga₀.₇₅N is an ordered stand-in for the random alloy, in which every N has one Al and three Ga neighbours. The two interfaces have opposite polarisation charges, and the doped one, in the cell's middle, has the Al₀.₂₅Ga₀.₇₅N on the Ga-polar face. In the clean cell no carriers screen those charges, so an electron's energy changes by −0.09 eV/nm upwards through the GaN and by +0.09 through the Al₀.₂₅Ga₀.₇₅N. These fields depend on the layers' thicknesses, and a dopant's carriers can screen them. The atoms and the period were relaxed in r²SCAN from the ideal lattice's sites. No intermixed or stepped interface was tried, and there are no dislocations.", "definitions": "The segregation energy is that of the cell with Be on the lowest site found at the interface, less that with it on the lowest found in one side's interior, both in place of Al or Ga. It is negative where the dopant prefers the interface, which reaches from about 3.8 Å under the boundary to 2.6 Å over it. The boundary is the height at which GaN, below, meets Al₀.₂₅Ga₀.₇₅N. The energies in sites count from that lowest site at the interface. Every cell is neutral and has one dopant, so in an interior too the dopants form a sheet. Its carriers can pass to the other side, 1 to 2 nm away, so that reference isn't a bulk crystal's at a set Fermi level. The shift is the rise that the dopant gives to the bands of Al₀.₂₅Ga₀.₇₅N against those of GaN, from the electrostatic potential at each side's deep atoms, followed along its slope to the boundary. Only one of the cell's two interfaces is doped. An offset is the edge of Al₀.₂₅Ga₀.₇₅N less that of GaN. Sites that replace different atoms are compared at the chemical potentials that the crystals GaN and AlGa₃N₄ set. It wasn't tried in place of N or as an interstitial, where it may lie lower.", "warnings": ["Some of these results are doubtful; see the notes after them."], "dopant_density_in_1e14_per_cm2": 2.85, "segregation_energy_eV": {"from the interior of GaN": {"r2SCAN": 0.0, "HSE06": 0.0}, "from the interior of Al₀.₂₅Ga₀.₇₅N": {"r2SCAN": -0.04, "HSE06": -0.03}}, "band_offset_shift_eV": {"r2SCAN": null, "HSE06": null}, "lowest_site_at_the_interface": {"relaxed_in": "r2SCAN", "place": "the third atomic layer of GaN", "sort": "in place of Ga", "height_over_the_boundary_A": -3.5, "neighbours": "4 N at 1.78 to 1.87 Å", "replaces_atom": 63}, "partition_energy_eV": {"inside Al₀.₂₅Ga₀.₇₅N less inside GaN": {"r2SCAN": 0.05, "HSE06": 0.04}}, "band_offsets_eV": {"r2SCAN": {"clean": {"valence": -0.21, "conduction": 0.32}}, "HSE06": {"clean": {"valence": -0.21, "conduction": 0.3}}}, "at_a_lower_density_in_r2SCAN": {"dopant_density_in_1e14_per_cm2": 0.95, "segregation_energy_eV": {"from the interior of GaN": 0.0, "from the interior of Al₀.₂₅Ga₀.₇₅N": -0.14}, "band_offset_shift_eV": null, "neighbours_at_the_interface": "4 N at 1.81 to 1.83 Å"}, "sites": [{"relaxed_in": "r2SCAN", "place": "the interior of GaN", "sort": "in place of Ga", "height_over_the_boundary_A": -11.3, "neighbours": "4 N at 1.79 to 1.87 Å", "replaces_atom": 37, "counts_as_the_interface": false, "energy_eV": {"r2SCAN": 0.0, "HSE06": 0.0}}, {"relaxed_in": "r2SCAN", "place": "the fifth atomic layer of GaN", "sort": "in place of Ga", "height_over_the_boundary_A": -6.1, "neighbours": "4 N at 1.79 to 1.87 Å", "replaces_atom": 53, "counts_as_the_interface": false, "energy_eV": {"r2SCAN": -0.01}}, {"relaxed_in": "r2SCAN", "place": "the third atomic layer of GaN", "sort": "in place of Ga", "height_over_the_boundary_A": -3.5, "neighbours": "4 N at 1.78 to 1.87 Å", "replaces_atom": 63, "counts_as_the_interface": true, "energy_eV": {"r2SCAN": 0.0, "HSE06": 0.0}, "band_offset_shift_eV": {"r2SCAN": null, "HSE06": null}}, {"relaxed_in": "r2SCAN", "place": "the first atomic layer of GaN", "sort": "in place of Ga", "height_over_the_boundary_A": -0.9, "neighbours": "4 N at 1.77 to 1.87 Å", "replaces_atom": 71, "counts_as_the_interface": true, "energy_eV": {"r2SCAN": 0.0}, "band_offset_shift_eV": {"r2SCAN": null}}, {"relaxed_in": "r2SCAN", "place": "the first atomic layer of GaN", "sort": "in place of Ga", "height_over_the_boundary_A": -0.9, "neighbours": "4 N at 1.79 to 1.87 Å", "replaces_atom": 69, "counts_as_the_interface": true, "energy_eV": {"r2SCAN": 0.04}, "band_offset_shift_eV": {"r2SCAN": null}}, {"relaxed_in": "r2SCAN", "place": "the second atomic layer of Al₀.₂₅Ga₀.₇₅N", "sort": "in place of Al", "height_over_the_boundary_A": 1.6, "neighbours": "4 N at 1.77 to 1.87 Å", "replaces_atom": 79, "counts_as_the_interface": true, "energy_eV": {"r2SCAN": 0.0, "HSE06": 0.0}, "band_offset_shift_eV": {"r2SCAN": null, "HSE06": null}}, {"relaxed_in": "r2SCAN", "place": "the interior of Al₀.₂₅Ga₀.₇₅N", "sort": "in place of Al", "height_over_the_boundary_A": 11.9, "neighbours": "4 N at 1.77 to 1.87 Å", "replaces_atom": 111, "counts_as_the_interface": false, "energy_eV": {"r2SCAN": 0.04, "HSE06": 0.03}}], "change_in_an_electrons_potential_energy": {"about": "In r²SCAN, with the dopant on that lowest site: the median over the other atoms in slices of 4 Å, against the deep atoms of GaN.", "height_over_the_boundary_A": [-22, -18, -14, -10, -6, -2, 2, 6, 10, 14, 18, 22], "eV": [-0.06, -0.07, -0.05, 0.02, 0.21, 0.32, 0.23, 0.15, 0.09, 0.04, 0.0, -0.04]}, "why_null": ["For r²SCAN's shift, HSE06's shift, the lower density's shift and a shift in sites: the doped cell has a partly filled band or bent bands, so that the shift depends on where it's read."], "structures": {"about": "Cartesian positions in Å, both relaxed in r²SCAN. The doped one has the lowest site at the interface, and began from PET-MAD's relaxed structure. Atoms count from 1.", "cell": [[6.3656, 0.0, 0.0], [-3.1828, 5.5127, 0.0], [0.0, 0.0, 46.383]], "boundary_z": 23.05, "clean": ["N -0.001 1.840 0.713", "N -1.591 4.593 0.712", "N 3.182 1.838 0.668", "N 1.589 4.593 0.713", "Ga 1.595 0.922 1.338", "Ga 4.768 0.922 1.338", "Ga -0.001 3.675 1.350", "Ga 3.181 3.670 1.338", "N 1.592 0.920 3.293", "N 4.771 0.920 3.293", "N -0.001 3.675 3.301", "N 3.181 3.673 3.293", "Ga -0.001 1.837 3.931", "Ga -1.594 4.595 3.931", "Ga 3.181 1.838 3.934", "Ga 1.591 4.595 3.931", "N -0.001 1.837 5.886", "N -1.593 4.594 5.886", "N 3.181 1.838 5.888", "N 1.591 4.594 5.886", "Ga 1.590 0.919 6.523", "Ga 4.773 0.919 6.524", "Ga -0.001 3.675 6.521", "Ga 3.181 3.676 6.523", "N 1.590 0.919 8.478", "N 4.773 0.919 8.478", "N -0.002 3.675 8.477", "N 3.181 3.675 8.478", "Ga -0.001 1.838 9.114", "Ga -1.593 4.594 9.114", "Ga 3.181 1.838 9.114", "Ga 1.590 4.594 9.114", "N -0.001 1.838 11.069", "N -1.593 4.594 11.069", "N 3.182 1.838 11.069", "N 1.590 4.594 11.069", "Ga 1.590 0.919 11.705", "Ga 4.773 0.919 11.706", "Ga -0.002 3.675 11.706", "Ga 3.181 3.675 11.705", "N 1.590 0.919 13.660", "N 4.773 0.919 13.660", "N -0.001 3.676 13.660", "N 3.181 3.676 13.660", "Ga -0.001 1.838 14.297", "Ga -1.593 4.594 14.297", "Ga 3.182 1.838 14.297", "Ga 1.590 4.594 14.297", "N -0.001 1.838 16.252", "N -1.592 4.594 16.251", "N 3.181 1.838 16.251", "N 1.590 4.594 16.252", "Ga 1.590 0.919 16.888", "Ga 4.773 0.919 16.888", "Ga -0.001 3.676 16.890", "Ga 3.181 3.676 16.888", "N 1.590 0.919 18.842", "N 4.773 0.919 18.842", "N -0.001 3.676 18.845", "N 3.181 3.676 18.842", "Ga -0.001 1.837 19.480", "Ga -1.594 4.595 19.480", "Ga 3.181 1.838 19.478", "Ga 1.591 4.595 19.480", "N -0.001 1.835 21.436", "N -1.595 4.596 21.436", "N 3.181 1.838 21.430", "N 1.593 4.596 21.436", "Ga 1.592 0.920 22.075", "Ga 4.771 0.920 22.074", "Ga -0.001 3.675 22.064", "Ga 3.182 3.674 22.075", "N 1.621 0.937 24.034", "N 4.742 0.937 24.034", "N -0.001 3.675 24.010", "N 3.182 3.640 24.034", "Ga -0.001 1.838 24.651", "Ga -1.592 4.594 24.651", "Al 3.182 1.838 24.638", "Ga 1.590 4.594 24.651", "N 0.000 1.873 26.607", "N -1.561 4.576 26.607", "N 3.182 1.838 26.532", "N 1.560 4.576 26.607", "Ga 1.597 0.923 27.211", "Ga 4.767 0.923 27.212", "Al 0.000 3.675 27.207", "Ga 3.182 3.668 27.211", "N 1.624 0.938 29.168", "N 4.741 0.938 29.168", "N 0.000 3.675 29.098", "N 3.182 3.637 29.168", "Ga 0.000 1.844 29.773", "Ga -1.586 4.591 29.772", "Al 3.183 1.838 29.773", "Ga 1.586 4.591 29.773", "N 0.000 1.875 31.730", "N -1.559 4.575 31.729", "N 3.183 1.838 31.663", "N 1.559 4.575 31.730", "Ga 1.597 0.922 32.336", "Ga 4.769 0.922 32.336", "Al 0.000 3.675 32.334", "Ga 3.183 3.669 32.336", "N 1.624 0.938 34.292", "N 4.742 0.938 34.292", "N 0.000 3.675 34.224", "N 3.183 3.638 34.292", "Ga 0.000 1.844 34.898", "Ga -1.586 4.591 34.898", "Al 3.183 1.838 34.897", "Ga 1.586 4.591 34.898", "N 0.000 1.876 36.855", "N -1.559 4.575 36.855", "N 3.183 1.838 36.787", "N 1.559 4.575 36.855", "Ga 1.596 0.922 37.460", "Ga 4.769 0.922 37.460", "Al 0.000 3.675 37.459", "Ga 3.182 3.669 37.460", "N 1.623 0.938 39.417", "N 4.742 0.938 39.417", "N 0.000 3.676 39.350", "N 3.182 3.638 39.417", "Ga 0.000 1.844 40.023", "Ga -1.586 4.591 40.023", "Al 3.182 1.838 40.020", "Ga 1.586 4.591 40.023", "N -0.001 1.876 41.980", "N -1.559 4.575 41.980", "N 3.182 1.838 41.909", "N 1.558 4.575 41.980", "Ga 1.597 0.923 42.584", "Ga 4.767 0.923 42.584", "Al -0.001 3.675 42.585", "Ga 3.182 3.668 42.584", "N 1.625 0.939 44.540", "N 4.738 0.939 44.540", "N -0.001 3.675 44.478", "N 3.182 3.635 44.540", "Ga -0.001 1.842 45.144", "Ga -1.589 4.592 45.143", "Al 3.182 1.838 45.152", "Ga 1.587 4.592 45.144"], "doped": ["N -0.012 1.856 0.760", "N -1.602 4.610 0.760", "N 3.171 1.854 0.715", "N 1.578 4.610 0.760", "Ga 1.584 0.938 1.387", "Ga 4.757 0.938 1.387", "Ga -0.012 3.692 1.399", "Ga 3.171 3.686 1.387", "N 1.581 0.937 3.346", "N 4.760 0.937 3.346", "N -0.012 3.692 3.354", "N 3.171 3.690 3.346", "Ga -0.012 1.853 3.987", "Ga -1.604 4.611 3.987", "Ga 3.171 1.854 3.990", "Ga 1.580 4.611 3.987", "N -0.012 1.854 5.944", "N -1.604 4.612 5.945", "N 3.171 1.855 5.947", "N 1.580 4.612 5.944", "Ga 1.579 0.936 6.587", "Ga 4.762 0.936 6.587", "Ga -0.012 3.693 6.584", "Ga 3.171 3.693 6.587", "N 1.579 0.936 8.543", "N 4.763 0.936 8.543", "N -0.012 3.693 8.540", "N 3.171 3.693 8.543", "Ga -0.012 1.856 9.184", "Ga -1.602 4.611 9.184", "Ga 3.171 1.855 9.185", "Ga 1.579 4.611 9.184", "N -0.012 1.857 11.139", "N -1.602 4.611 11.139", "N 3.171 1.856 11.139", "N 1.579 4.611 11.139", "Ga 1.579 0.936 11.783", "Ga 4.763 0.936 11.782", "Ga -0.012 3.693 11.789", "Ga 3.171 3.694 11.783", "N 1.578 0.936 13.733", "N 4.764 0.936 13.733", "N -0.011 3.693 13.744", "N 3.171 3.695 13.733", "Ga -0.011 1.851 14.390", "Ga -1.606 4.614 14.390", "Ga 3.172 1.856 14.376", "Ga 1.584 4.614 14.390", "N -0.010 1.848 16.339", "N -1.609 4.616 16.339", "N 3.172 1.856 16.311", "N 1.587 4.616 16.339", "Ga 1.599 0.947 17.015", "Ga 4.746 0.947 17.014", "Ga -0.011 3.693 16.964", "Ga 3.172 3.673 17.014", "N 1.653 0.980 18.949", "N 4.691 0.979 18.948", "N -0.012 3.694 18.902", "N 3.171 3.609 18.949", "Ga -0.013 1.845 19.527", "Ga -1.615 4.619 19.526", "Be 3.166 1.858 19.570", "Ga 1.588 4.619 19.527", "N -0.012 1.855 21.476", "N -1.604 4.612 21.476", "N 3.171 1.856 21.354", "N 1.580 4.613 21.476", "Ga 1.609 0.953 22.063", "Ga 4.734 0.953 22.063", "Ga -0.011 3.693 22.090", "Ga 3.171 3.660 22.063", "N 1.615 0.957 24.041", "N 4.727 0.957 24.041", "N -0.012 3.693 24.035", "N 3.171 3.652 24.041", "Ga -0.012 1.850 24.653", "Ga -1.608 4.614 24.653", "Al 3.171 1.855 24.650", "Ga 1.583 4.614 24.653", "N -0.012 1.888 26.618", "N -1.574 4.594 26.618", "N 3.171 1.854 26.549", "N 1.550 4.594 26.618", "Ga 1.585 0.939 27.222", "Ga 4.757 0.939 27.222", "Al -0.012 3.692 27.213", "Ga 3.171 3.686 27.222", "N 1.612 0.954 29.184", "N 4.729 0.954 29.184", "N -0.012 3.692 29.111", "N 3.171 3.654 29.184", "Ga -0.012 1.861 29.787", "Ga -1.597 4.607 29.787", "Al 3.171 1.854 29.788", "Ga 1.574 4.607 29.787", "N -0.012 1.892 31.749", "N -1.570 4.591 31.749", "N 3.171 1.854 31.682", "N 1.547 4.591 31.749", "Ga 1.585 0.938 32.354", "Ga 4.757 0.938 32.354", "Al -0.012 3.691 32.354", "Ga 3.171 3.685 32.354", "N 1.612 0.954 34.316", "N 4.730 0.954 34.316", "N -0.012 3.691 34.248", "N 3.171 3.654 34.316", "Ga -0.012 1.860 34.921", "Ga -1.598 4.607 34.921", "Al 3.171 1.854 34.920", "Ga 1.574 4.607 34.921", "N -0.012 1.891 36.883", "N -1.571 4.591 36.883", "N 3.171 1.854 36.815", "N 1.547 4.591 36.882", "Ga 1.585 0.938 37.489", "Ga 4.757 0.938 37.488", "Al -0.012 3.691 37.488", "Ga 3.171 3.685 37.489", "N 1.612 0.954 39.449", "N 4.730 0.954 39.449", "N -0.012 3.691 39.382", "N 3.171 3.654 39.449", "Ga -0.012 1.860 40.056", "Ga -1.598 4.607 40.056", "Al 3.171 1.854 40.054", "Ga 1.574 4.607 40.056", "N -0.012 1.892 42.017", "N -1.571 4.591 42.018", "N 3.171 1.854 41.947", "N 1.547 4.591 42.017", "Ga 1.586 0.939 42.623", "Ga 4.756 0.939 42.623", "Al -0.012 3.691 42.624", "Ga 3.171 3.684 42.623", "N 1.614 0.955 44.583", "N 4.727 0.955 44.583", "N -0.012 3.691 44.520", "N 3.171 3.651 44.583", "Ga -0.012 1.858 45.187", "Ga -1.600 4.608 45.187", "Al 3.171 1.854 45.196", "Ga 1.576 4.608 45.187"]}, "notes_on_the_results": {"warnings": ["The cell's built-in field acts on any carriers that the dopant frees, so its values depend on the layers' thickness."]}, "run_times": ["r²SCAN relaxation in our DFT code, 23 runs (144 atoms): 77 to 390 s each on 16 vCPUs (AMD EPYC).", "search of the dopant's sites with the learned potential PET-MAD (144 atoms): 205 s on 16 vCPUs (AMD EPYC).", "r²SCAN single point in our DFT code, 27 runs (4 to 144 atoms): 7 to 502 s each on 16 vCPUs (AMD EPYC).", "run in our DFT code that needed a larger machine (144 atoms): 211 s on 16 vCPUs (AMD EPYC).", "HSE06 single point in our DFT code (144 atoms): 93 s on 60 vCPUs (AMD EPYC).", "HSE06 single point in our DFT code, 8 runs (144 atoms): 85 to 182 s each on 32 vCPUs (AMD EPYC).", "HSE06 single point in our DFT code, 3 runs (4 to 144 atoms): 9 to 199 s each on 16 vCPUs (AMD EPYC).", "r²SCAN relaxation in our DFT code, 4 runs (432 atoms): 251 to 597 s each on 32 vCPUs (AMD EPYC).", "r²SCAN single point in our DFT code, 4 runs (432 atoms): 668 to 1,116 s each on 60 vCPUs (Intel Xeon).", "r²SCAN band edges of a bulk crystal in our DFT code, 4 runs (4 to 16 atoms): 6 to 23 s each on 16 vCPUs (AMD EPYC).", "HSE06 band edges of a bulk crystal in our DFT code, 2 runs (4 to 16 atoms): 10 to 40 s each on 16 vCPUs (AMD EPYC)."]}